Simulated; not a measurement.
{"formula": "Na3TmBi2S6", "space_group": "C2/m", "property": "band gap", "method": {"name": "HSE06, without phonons or spin–orbit coupling, but for the values that name the coupling", "program": "Our DFT code (and our DFT code for the ground state's spin–orbit coupling)", "known_error": "In our tests on 56 compounds of Tl, Pb or Bi, HSE06 without spin–orbit coupling missed the measured gap by 0.5 eV on average, and was usually too wide."}, "notes": ["Real 4f levels can lie within the gap, and absorb light below it.", "In our tests on 16 gaps under 4 eV, HSE06 with the coupling was 0.2 eV narrower than measured on average, and it can be 1 eV narrower in an ionic crystal.", "Coordinates of k are in the reciprocal axes of the conventional cell.", "The remaining notes are on the crystal's structure and ground state.", "Tm is calculated as trivalent, with its 4f electrons held in the core, so their moment and levels are left out. Its PAW file is pslibrary's, regenerated with an added f projector that was set by agreement with VASP.", "Tm's empty 4f level may really lie below the conduction band, and narrow the gap."], "values": {"band_gap_eV": 2.72, "gap_type": "indirect", "valence_top_at": "zone-boundary point k = (0, 1, 0)", "conduction_bottom_at": "Γ", "least_direct_gap_eV": 2.92, "least_direct_gap_at": "Γ", "band_gap_with_spin_orbit_eV": 2.1, "least_direct_gap_with_spin_orbit_eV": 2.3}, "structure": {"cell": {"a": 6.95, "b": 12.041, "c": 7.059, "beta": 109.2}, "sites": [["Na", "2a", 0, 0, 0], ["Na", "4g", 0, 0.3288, 0], ["Tm", "2d", 0, 0.5, 0.5], ["Bi", "4h", 0, 0.166, 0.5], ["S", "4i", 0.2557, 0, 0.7331], ["S", "8j", 0.2389, 0.339, 0.7332]], "relaxed_in": "r²SCAN", "starting_structure": "a calculated one from the Alexandria database"}, "ground_state": {"method": "r²SCAN", "program": "Our DFT code, and our DFT code for spin–orbit coupling", "energy_above_hull_meV_per_atom": 2, "band_gap_eV": 2.39, "band_gap_with_spin_orbit_eV": 1.77, "magnetic_order_without_4f_moments": "none"}, "notes_on_the_results": {"notes": ["The gap with spin–orbit coupling is HSE06's, less the 0.62 eV that the coupling takes from the gap in r²SCAN on this structure. That is only an estimate. The least direct gap with it is estimated in the same way. HSE06 itself wasn't run with the coupling, which the build that ran it can't add with 4f electrons in the core.", "The remaining notes are on the crystal's structure and ground state.", "The earlier builds can't add it with PAW files that hold 4f electrons in the core. The two runs' gaps are 1.77 eV with the coupling and 2.39 eV without it, and the gap that is given adds that change to the ground state's own."]}, "run_times": {"this_property": ["Our DFT code, HSE06 single point with band energies (12 atoms, 36 k-points, bands at 4 k-points): 2.1 min on 16 vCPUs (Intel Xeon)."]}}